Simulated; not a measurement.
{"formula": "Co2MnAl", "space_group": "Fm-3m", "property": "core-level shift in X-ray photoemission", "of": {"line": "Mn 2p", "reference": "ferromagnetic MnP, in space group 62"}, "method": {"name": "r²SCAN without spin–orbit coupling, with a core electron lifted to the Fermi level on one atom in a supercell of 32 atoms, and the valence electrons relaxed (ΔSCF). Our own script subtracts the reference crystal's result", "program": "VASP 6.6.1", "known_error": "Our only tests on magnets were ten lines of Fe, Co, Ni, NiO, Co₃Sn₂S₂, CuBi₂O₄ and VN (to which r²SCAN gives moments), of which divalent Cu's lay 1.5 eV below the measured one, and the others from 0.7 below to 0.4 above, while in ionic oxides without moments most lines were about 1 eV too high."}, "notes": ["A positive shift is a higher binding energy than the reference's. The initial-state part is from the level's depth in the ground state, and the screening part is positive where the hole is screened less well than in the reference. Satellites, vibrations and surfaces are left out.", "The level's depth is from the crystal's own cell, and the screening part from two runs of the supercell with the same settings, with the hole and without. There the hole's atom is a species of its own, and the others may have softer PAW files.", "The reference was calculated at its measured structure.", "The remaining notes are on the crystal's structure and ground state.", "r²SCAN puts the magnetic metals Cr, Fe and Co too low in energy beside many of their compounds, so one that has been made can seem unstable, most of all where that element is among its competing phases.", "r²SCAN can give a metal moments that are too large, or that the real one lacks, and can choose the wrong order."], "structure": {"cell": {"a": 5.661}, "sites": [["Co", "8c", 0.25, 0.25, 0.25], ["Mn", "4a", 0, 0, 0], ["Al", "4b", 0.5, 0.5, 0.5]], "relaxed_in": "r²SCAN", "starting_structure": "a calculated one from the Materials Project"}, "values": {"binding_energy_from_the_fermi_level_eV": 638.21, "binding_energy_shift_eV": -0.49, "initial_state_part_eV": -0.92, "screening_part_eV": 0.44, "counted_from": "the Fermi level", "reference_counted_from": "the Fermi level"}, "ground_state": {"method": "r²SCAN", "program": "our DFT code", "energy_above_hull_meV_per_atom": 7, "magnetic_order": "ferromagnetic"}, "notes_on_the_results": {"notes": ["The spins were started in the crystal's ferromagnetic order. The calculated moment on Mn, if it is real, would split the line into a multiplet. That is left out, since the level is averaged over both spins, so a spectrum's tallest peak may lie elsewhere.", "In the reference, the hole changes its atom's moment from 1.9 to 0.3 μB, which is part of the screening there."]}, "run_times": {"this_property": ["VASP, r²SCAN ground state with its core levels, 2 runs (spin-polarised): 81 s (4 atoms, 17×17×17 k-mesh) and 4.5 min (8 atoms, 896 k-points) on 16 vCPUs (Intel Xeon).", "VASP, r²SCAN ΔSCF core-level binding energy from a ground state and a core-hole run, 2 runs (32 atoms, 4×4×4 k-mesh, spin-polarised): 9.7 to 39 min each on 16 vCPUs.", "Together these used 15 vCPU-hours.", "Its runs, timed or not, include those on its reference."]}}